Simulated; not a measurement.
{"formula": "Sr2Cr2OSe2F2", "space_group": "I4/mmm", "property": "dielectric response", "method": {"name": "r²SCAN+U (U = 1 eV on Cr) finite displacements for the vibrations and the Born charges, by forces and Berry phases, and HSE06 perturbation theory for the electronic permittivity, at 0 K, in its magnetic order", "program": "dft", "known_error": "In our tests of this method on magnetic insulators in which HSE06 gave a value, most of them with a U, the electronic permittivity was typically 5% from the measured one (12 crystals, whose mean errors reached 10%), and the static one typically 7% (15, many measured at room temperature, whose mean errors reached 21%)."}, "notes": ["Perturbation theory here doesn't take r²SCAN with spin, so the electronic permittivity is HSE06's, on the same structure.", "The indices and the reflectance, at normal incidence, hold well below the gap and above the vibrations, and the polarisability is by Clausius and Mossotti's relation. A single permittivity is a mean over directions, and the single index and the reflectance follow from the mean electronic permittivity. The principal indices are listed lowest first, and the birefringence is their spread.", "Tensors have x along a and y in the plane of a and b, and a Born tensor is that of the atom at its site's listed position, with a row for each direction of the field.", "The listed frequencies are harmonic, at Γ and transverse, with each degenerate set given once. Stability away from Γ wasn't calculated.", "The remaining notes are on the crystal's structure and ground state.", "r²SCAN can choose the wrong magnetic order, or give one to a crystal that really has none.", "r²SCAN puts the magnetic metals Cr, Fe and Co too low in energy beside many of their compounds, so this crystal's energy above the hull may be too high."], "caution": "Some of these results are doubtful; see the notes after them.", "values": {"static_permittivity": 13.5, "electronic_permittivity": 4.72, "ionic_permittivity": 8.76, "refractive_index": 2.17, "principal_refractive_indices": [2.02, 2.244, 2.244], "birefringence": 0.224, "reflectance_below_the_gap": 0.136, "electronic_polarisability_Å3_per_formula_unit": 21.0, "static_permittivity_tensor": [[11.6, 0, 0], [0, 11.6, 0], [0, 0, 17.3]], "electronic_permittivity_tensor": [[5.03, 0, 0], [0, 5.03, 0], [0, 0, 4.08]], "born_charges_e": [{"site": "Sr", "mean": 2.78, "tensor": [[2.56, 0, 0], [0, 2.56, 0], [0, 0, 3.23]]}, {"site": "Cr", "mean": 2.05, "tensor": [[2.32, 0, 0], [0, 2.7, 0], [0, 0, 1.12]]}, {"site": "O", "mean": -2.36, "tensor": [[-3.19, 0, 0], [0, -3.19, 0], [0, 0, -0.7]]}, {"site": "Se", "mean": -1.99, "tensor": [[-2.14, 0, 0], [0, -2.14, 0], [0, 0, -1.69]]}, {"site": "F", "mean": -1.66, "tensor": [[-1.33, 0, 0], [0, -1.33, 0], [0, 0, -2.31]]}], "infrared_active_frequencies_cm-1": [67, 84, 147, 149, 212, 227, 230, 316, 467], "permittivity_that_each_adds": [2.37, 0.25, 1.95, 1.13, 0.28, 0.58, 1.14, 0.33, 0.73], "other_optical_frequencies_cm-1": [48, 72, 123, 151, 188, 233, 297], "highest_polar_longitudinal_frequency_cm-1": 523}, "structure": {"cell": {"a": 4.075, "c": 18.973}, "sites": [["Sr", "4e", 0, 0, 0.1755], ["Cr", "4c", 0, 0.5, 0], ["O", "2a", 0, 0, 0], ["Se", "4e", 0, 0, 0.4026], ["F", "4d", 0, 0.5, 0.25]], "relaxed_in": "r²SCAN", "starting_structure": "a guess, made by putting other elements into a known structure and scaling its cell"}, "ground_state": {"method": "r²SCAN", "program": "dft", "energy_above_hull_meV_per_atom": 56, "magnetic_order": "antiferromagnetic"}, "notes_on_the_results": {"notes": ["In r²SCAN the gap is under 0.3 eV, so the crystal was relaxed again in r²SCAN+U, with a U of 1 eV on Cr. These results are for that crystal, and the structure that is given is the one from which it began. The new cell is 0.9% larger, and its gap on the k-mesh is 0.58 eV.", "Of the 8.76 that the ions add to the mean permittivity, 2.37 comes from the vibration at 67 cm⁻¹ (kinetic energy 49% Sr, 21% O, 14% Cr and 13% Se), 1.95 from that at 147 cm⁻¹ (60% Se and 33% Cr) and 1.14 from that at 230 cm⁻¹ (82% F and 18% Sr). The polar vibrations' mean frequency, weighted by what each adds and taken over inverse squares, is 108 cm⁻¹.", "The lowest optical vibration's kinetic energy is 91% Se, and the highest one's 82% O and 18% Cr.", "Where the gap without exact exchange is narrow or closed, as it is here, HSE06's electronic permittivity can be far off.", "The structure's symmetry forbids piezoelectricity.", "For comparison, the crystal was relaxed again and calculated wholly in PBEsol, with a U of 2.8 eV on Cr. Against the new cell's, its volume there is 2.3% smaller. Its gap on the k-mesh is then 0.46 eV. That gives a mean electronic permittivity of 5.58 and a static one of 17.4, with the lowest vibration at 37 cm⁻¹. That relaxation, and any run in PBEsol with phonons or Berry phases, count in this record's times, but not in its values.", "The remaining notes are on the crystal's structure and ground state.", "Without a U, the gap in r²SCAN of a compound with moments on an open d shell can be several times too narrow."]}, "run_times": {"this_property": ["r²SCAN+U single point, 5 runs (9 atoms, spin-polarised): from 13 s (64 k-points) to 54 s (243 k-points) on 4 vCPUs (Intel Xeon), summing to 2.3 min.", "r²SCAN+U single point (9 atoms, 392 k-points, spin-polarised): 25 s on 16 vCPUs (Intel Xeon).", "r²SCAN+U search for the lowest filling of the orbitals, 2 runs (9 atoms, 25 k-points, spin-polarised, light settings): 16 to 30 s each on 4 vCPUs (Intel Xeon).", "r²SCAN+U relaxation (9 atoms, 147 k-points, spin-polarised, 6 steps): 22 s on 16 vCPUs (Intel Xeon).", "r²SCAN+U single point with band energies (9 atoms, 243 k-points, bands at 148 k-points, spin-polarised): 18 s on 16 vCPUs (Intel Xeon).", "r²SCAN+U single point with band energies (9 atoms, 243 k-points, bands at 8 k-points, spin-polarised): 55 s on 4 vCPUs (Intel Xeon).", "r²SCAN+U finite-difference Γ-point phonons with their ground state (9 atoms, 243 k-points, spin-polarised): 3.4 min on 16 vCPUs (Intel Xeon).", "r²SCAN+U single point with Berry-phase polarisation, 13 runs (9 atoms, 9×9×9 k-mesh, spin-polarised): 24 s to 2.2 min each on 16 vCPUs (Intel Xeon), summing to 13 min.", "HSE06 single point (9 atoms, 64 k-points, spin-polarised): 2.5 min on 16 vCPUs (Intel Xeon).", "HSE06 DFPT permittivity and Born charges with their ground state (9 atoms, 64 k-points, spin-polarised): 22 min on 32 vCPUs (Intel Xeon).", "PBEsol+U single point, 6 runs (9 atoms, spin-polarised): from 15 s (49 k-points, light settings) to 67 s (392 k-points) on 4 vCPUs (Intel Xeon), summing to 3.0 min.", "PBEsol+U search for the lowest filling of the orbitals, 2 runs (9 atoms, 25 k-points, spin-polarised, light settings): 10 to 27 s each on 4 vCPUs (Intel Xeon).", "PBEsol+U relaxation (9 atoms, 147 k-points, spin-polarised, 6 steps): 14 s on 16 vCPUs (Intel Xeon).", "PBEsol+U single point with band energies (9 atoms, 243 k-points, bands at 148 k-points, spin-polarised): 12 s on 16 vCPUs (Intel Xeon).", "PBEsol+U single point with band energies (9 atoms, 243 k-points, bands at 8 k-points, spin-polarised): 34 s on 4 vCPUs (Intel Xeon).", "PBEsol+U DFPT Γ-point phonons, permittivity and Born charges with their ground state (9 atoms, 243 k-points, further k-points of its own for the field's response, spin-polarised): 2.2 min on 16 vCPUs (Intel Xeon).", "PBEsol+U DFPT Γ-point phonons with their ground state (9 atoms, 1,125 k-points, spin-polarised): 4.6 min on 16 vCPUs (Intel Xeon).", "Together these used 20 vCPU-hours."]}}